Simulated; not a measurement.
{"formula": "MnFe8", "space_group": "I4/mmm", "property": "Bader charges", "method": {"name": "r²SCAN, with Bader's analysis of the density", "program": "our DFT code", "known_error": "In our tests on over 100 crystals, our DFT code's and VASP's mean charges of an element differed by 0.01 e in the median, and by about 0.3 e at most, in perchlorates, where our DFT code's match a calculation with all the electrons."}, "notes": ["Sites are numbered by element in the order of the structure's list, and are given only where an element's atoms differ by 0.05 e or more.", "A Bader charge is not an oxidation state: in a salt it's usually smaller, and in an alloy it also counts how the atoms share the space.", "Our own script averages the atoms' charges, and gives any maximum of the density on a bond between two like atoms of a non-metal or metalloid to those atoms.", "Electrons between the atoms, as in an electride, count as an atom's unless the density has a maximum there.", "The remaining notes are on the crystal's structure and ground state.", "r²SCAN puts the magnetic metals Cr, Fe and Co too low in energy beside many of their compounds, so one that has been made can seem unstable, most of all where that element is among its competing phases.", "r²SCAN can give a metal moments that are too large, or that the real one lacks, and can choose the wrong order."], "caution": "The crystal's structure or ground state is in some doubt; see the notes after the results.", "values": {"mean_charges_e": {"Mn": 0.34, "Fe": -0.04}, "charges_of_unlike_sites_e": {"Fe1": -0.09, "Fe2": 0.0}, "mean_basin_volumes_Å3": {"Mn": 11.7, "Fe": 11.9}}, "structure": {"cell": {"a": 8.434, "c": 3.007}, "sites": [["Mn", "2a", 0, 0, 0], ["Fe", "8h", 0.3297, 0.3297, 0], ["Fe", "8i", 0.3335, 0, 0]], "relaxed_in": "r²SCAN", "starting_structure": "a calculated one from the Alexandria database"}, "ground_state": {"method": "r²SCAN", "program": "our DFT code", "energy_above_hull_meV_per_atom": 47, "magnetic_order": "ferrimagnetic"}, "notes_on_the_results": {"notes": ["The remaining notes are on the crystal's structure and ground state.", "The crystal's relaxation moved far from the starting structure."]}, "run_times": {"this_property": ["Our DFT code, r²SCAN single point with Bader charges (9 atoms, 1,029 k-points, spin-polarised): 29 s on 16 vCPUs (AMD EPYC)."]}}